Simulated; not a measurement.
{"formula": "Mn3Cr3O8", "space_group": "C2/m", "property": "electronic permittivity and Born charges", "method": {"name": "HSE06 perturbation theory, with the ions held, on the structure from r²SCAN+U (U = 1.7 eV on Mn and 1 eV on Cr), in its magnetic order and averaged over that order's domains", "program": "dft", "known_error": "In our tests of HSE06 on 15 magnetic insulators, beside four in which it gave no value or didn't finish, the electronic permittivity was typically 6% from the measured one, and no crystal's mean error was much over 10%, except in two compounds of Eu, whose values were 20 and 51% too high."}, "notes": ["The indices and the reflectance, at normal incidence, hold well below the gap and above the vibrations, and the polarisability is by Clausius and Mossotti's relation. A single permittivity is a mean over directions, and the single index and the reflectance follow from the mean electronic permittivity. The principal indices are listed lowest first, and the birefringence is their spread.", "Tensors have x along a and y in the plane of a and b, and a Born tensor is that of the atom at its site's listed position, with a row for each direction of the field. An element's sites are numbered in the structure's order.", "The structure's stability wasn't tested in HSE06.", "The remaining notes are on the crystal's structure and ground state.", "In our tests on oxides, the gap in r²SCAN with a U missed measured ones by 0.5 eV on average, and was about as often too wide as too narrow.", "r²SCAN+U can choose the wrong magnetic order, or give one to a crystal that really has none."], "caution": "Some of these results are doubtful; see the notes after them.", "values": {"electronic_permittivity": 4.65, "refractive_index": 2.16, "principal_refractive_indices": [2.102, 2.174, 2.191], "birefringence": 0.089, "reflectance_below_the_gap": 0.134, "electronic_polarisability_Å3_per_formula_unit": 19.9, "electronic_permittivity_tensor": [[4.52, 0, -0.17], [0, 4.72, 0], [-0.17, 0, 4.7]], "born_charges_e": [{"site": "Mn1", "mean": 3.1, "tensor": [[3.99, 0, -0.93], [0, 2.45, 0], [-0.89, 0, 2.87]]}, {"site": "Mn2", "mean": 2.31, "tensor": [[2.32, 0, -0.1], [0, 2.26, 0], [-0.01, 0, 2.35]]}, {"site": "Cr1", "mean": 3.04, "tensor": [[2.52, 0, -0.09], [0, 2.11, 0], [0, 0, 4.47]]}, {"site": "Cr2", "mean": 2.99, "tensor": [[2.67, 0.61, 0.4], [0.75, 3.74, 0.38], [0.15, 0.3, 2.57]]}, {"site": "O1", "mean": -2.07, "tensor": [[-2.11, 0, -0.08], [0, -2.05, 0], [-0.06, 0, -2.06]]}, {"site": "O2", "mean": -2.18, "tensor": [[-1.82, 0, 0.2], [0, -2.35, 0], [0.14, 0, -2.37]]}, {"site": "O3", "mean": -2.06, "tensor": [[-2.15, -0.04, 0.04], [-0.12, -1.94, 0.06], [0.11, -0.02, -2.09]]}]}, "structure": {"cell": {"a": 10.538, "b": 5.945, "c": 5.922, "beta": 124.95}, "sites": [["Mn", "2a", 0, 0, 0], ["Mn", "4i", 0.3784, 0, 0.6323], ["Cr", "2c", 0, 0, 0.5], ["Cr", "4e", 0.25, 0.25, 0], ["O", "4i", 0.2319, 0, 0.7546], ["O", "4i", 0.2518, 0, 0.2224], ["O", "8j", 0.0177, 0.2212, 0.773]], "relaxed_in": "r²SCAN+U (U = 1.7 eV on Mn and 1 eV on Cr)", "starting_structure": "a calculated one from the Materials Project"}, "ground_state": {"method": "r²SCAN+U", "program": "dft", "energy_above_hull_meV_per_atom": 9, "magnetic_order": "antiferromagnetic"}, "notes_on_the_results": {"notes": ["Where the gap without exact exchange is narrow or closed, as it is here, HSE06's electronic permittivity can be far off.", "The remaining notes are on the crystal's structure and ground state.", "In rougher runs, whose k-points may differ, another magnetic order lies only 2.1 meV per Mn or Cr atom above the one that is given, and has a gap in r²SCAN+U that is about 0.4 eV narrower.", "In its magnetic order, a distortion shifts atoms by up to 0.01 Å, which is averaged out in the structure that is given."]}, "run_times": {"this_property": ["HSE06 single point (28 atoms, 24 k-points, spin-polarised): 6.9 min on 16 vCPUs (Intel Xeon).", "HSE06 DFPT permittivity and Born charges with their ground state (28 atoms, 24 k-points, further k-points of its own for the field's response, spin-polarised): 12 min on 32 vCPUs (Intel Xeon).", "Together these used 8.0 vCPU-hours."]}}